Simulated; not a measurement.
{"formula": "Na3PaF8", "space_group": "I4/mmm", "property": "Seebeck coefficient against doping and temperature", "of": {"carriers": "holes"}, "method": {"name": "Boltzmann equation at a constant relaxation time, on r²SCAN's bands with spin–orbit coupling", "program": "The DFT code and BoltzTraP2 26.3.1", "known_error": "In our only tests with gaps over 1 eV in r²SCAN, on three oxides and TiCoSb, whose gaps reach 2.2 eV, it fell short of all 14 measured coefficients, typically by a third."}, "notes": ["BoltzTraP2 interpolated the bands from 46 k-points that symmetry leaves distinct, and misses further points near the edges by about 1 meV.", "Each mass is that of one parabolic band with as many holes and the same conductivity or Seebeck coefficient.", "The values without an axis are for grains of all orientations side by side.", "While one sign of carrier conducts, the coefficient depends on how the relaxation time changes with energy, and not on its length. The second set of values has scattering in proportion to the density of states, which in doped crystals missed measurements by more, nearly always falling short, and sometimes had the wrong sign.", "Doping only moves the Fermi level in the static crystal's bands, which is crude at 10²¹ per cm³. Phonon drag and polarons are left out, and whether the crystal can be so doped or so heated isn't calculated.", "The remaining notes are on the crystal's structure and ground state.", "Few compounds of Pa have been made, so a missing competing phase is likelier than usual.", "Where empty 5f levels set the gap, that in r²SCAN can be far narrower than a hybrid functional's, and we haven't tested it against measurement.", "With spin–orbit coupling a gap in r²SCAN is usually too narrow, so it needn't be nearer the real one than the gap without."], "caution": "Some of these results are doubtful; see the notes after them.", "structure": {"cell": {"a": 5.423, "c": 10.817}, "sites": [["Na", "2a", 0, 0, 0], ["Na", "4d", 0, 0.5, 0.25], ["Pa", "2b", 0, 0, 0.5], ["F", "16m", 0.2351, 0.2351, 0.3822]], "relaxed_in": "r²SCAN", "starting_structure": "a measured one from the Crystallography Open Database"}, "values": {"net_doping_per_cm3": [1e+18, 1e+19, 1e+20, 1e+21], "seebeck_coefficient_microvolt_per_K": {"300 K": [717, 519, 325, 152], "600 K": [819, 620, 423, 230], "900 K": [874, 675, 477, 282]}, "seebeck_coefficient_with_scattering_by_density_of_states_microvolt_per_K": {"300 K": [623, 425, 232, 73], "600 K": [739, 541, 343, 154], "900 K": [805, 606, 408, 214]}, "seebeck_coefficient_by_axis_microvolt_per_K": {"a": {"300 K": [716, 518, 323, 151], "600 K": [816, 617, 420, 227], "900 K": [871, 672, 474, 279]}, "c": {"300 K": [729, 531, 335, 159], "600 K": [837, 639, 442, 250], "900 K": [890, 691, 493, 297]}}, "conductivity_over_relaxation_time_1e18_per_ohm_m_s": {"300 K": [0.0068, 0.068, 0.66, 5.7], "600 K": [0.0039, 0.039, 0.38, 3.5], "900 K": [0.0025, 0.025, 0.25, 2.4]}, "conductivity_over_relaxation_time_by_axis_1e18_per_ohm_m_s": {"a": {"300 K": [0.0089, 0.089, 0.87, 7.4], "600 K": [0.005, 0.05, 0.49, 4.5], "900 K": [0.0032, 0.032, 0.32, 3.0]}, "c": {"300 K": [0.0025, 0.025, 0.25, 2.2], "600 K": [0.0016, 0.016, 0.16, 1.5], "900 K": [0.0012, 0.012, 0.12, 1.1]}}, "fermi_level_below_the_valence_band_top_eV": {"300 K": [-0.15, -0.09, -0.03, 0.05], "600 K": [-0.38, -0.26, -0.14, -0.01], "900 K": [-0.63, -0.45, -0.27, -0.09]}, "conductivity_mass_in_electron_masses": {"300 K": [4.2, 4.2, 4.2, 5.0], "600 K": [7.3, 7.3, 7.3, 8.0], "900 K": [11, 11, 11, 12]}, "seebeck_mass_in_electron_masses": {"300 K": [5.7, 5.7, 5.8, 6.2], "600 K": [6.2, 6.2, 6.2, 6.2], "900 K": [6.3, 6.3, 6.3, 6.3]}, "highest_power_factor_over_relaxation_time_1e10_W_per_m_K2_s": {"300 K": 13, "600 K": 19, "900 K": 19}, "doping_at_that_power_factor_per_cm3": {"300 K": 1e+21, "600 K": 1e+21, "900 K": 1e+21}, "seebeck_coefficient_at_that_power_factor_microvolt_per_K": {"300 K": 154, "600 K": 230, "900 K": 282}, "gap_of_these_bands_eV": 4.73}, "ground_state": {"method": "r²SCAN", "program": "dft", "energy_above_hull_meV_per_atom": 0, "magnetic_order": "none"}, "notes_on_the_results": {"notes": ["The bands have a gap of 4.73 eV, against a gap of 4.94 eV without spin–orbit coupling. r²SCAN puts empty f bands too low and filled ones too high, so these results would be unreliable if the narrow f bands of Pa lay near a band edge, which this calculation doesn't tell.", "Within 0.3 eV of their top, the valence bands have maxima at the zone-boundary point k = (0, 0, 1) (one valley), at Γ (one valley, 0.03 eV lower), at the zone-boundary point k = (0.5, 0.5, 0) (2 valleys, 0.14 eV lower), at Γ (one valley, 0.17 eV lower) and further off at other points. Here k is in the reciprocal axes of the conventional cell. Valleys with a barrier of under 15 meV between them count as one.", "The highest power factor is sought among the dopings of 10¹⁷ to 10²¹ per cm³ that give the coefficient the carriers' own sign, and leave the Fermi level within 0.5 eV of the gap. At 600 and 900 K it is still rising at one of those limits."]}, "run_times": {"this_property": ["r²SCAN+SOC single point with band energies, 2 runs (12 atoms, 75 k-points): 10 s (bands at 30 k-points) and 20 s (bands at 56 k-points) on 16 vCPUs (AMD EPYC).", "BoltzTraP2, band interpolation and Boltzmann transport (12 atoms, 19 bands, 46 irreducible k-points): 8 s on 4 vCPUs (AMD EPYC).", "BoltzTraP2, band interpolation and search for valleys (12 atoms, 19 bands, 46 irreducible k-points): 3 s on 4 vCPUs (AMD EPYC).", "Together these used 8.7 vCPU-minutes."]}}